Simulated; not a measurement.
{"title": "SF₄ breaking its S–F bond, on bare monoclinic ZrO₂(-111)", "sort": "an etchant's dissociation", "process": "chemical etching, by neutral molecules or atoms in a vacuum, with no ions, light or solvent", "equation": "the surface + SF₄(g) → F (on 1 Zr) + SF₃ (on 1 O and 2 Zr)", "notation": "A star marks an atom that is bound to the rest of the solid, a dot a dangling bond, and (g) one molecule or atom in the gas.", "surface": "bare monoclinic ZrO₂(-111).", "molecules": ["SF₄, sulfur tetrafluoride"], "series": [{"series": "A molecule breaks one of its bonds on a bare surface (the surface: bare monoclinic ZrO₂(-111))", "what_changes": "the etchant", "here": "SF₄"}, {"series": "A molecule breaks one of its bonds on a bare surface (the etchant: SF₄)", "what_changes": "the surface and its site", "here": "bare monoclinic ZrO₂(-111)"}], "method": {"slab": "The slab was cut from the bulk crystal, with 3 trilayers, of which the lowest is held. Its back is bare and relaxed. For this record DFT relaxed all but the 36 held atoms of the slab's 108 (Zr₃₆O₇₂), in a periodic cell of 11.97 by 12.18 Å at 114° (1.33 nm²) that is 25 Å high. The cell's sides and the held atoms' places were set beforehand, with our DFT code, another plane-wave PAW code.", "dft": "Plane-wave PAW DFT in VASP 6.6.1, with a cutoff of 500 eV, the Γ point alone, Gaussian smearing of 0.01 eV and a dipole correction. Each gas is one molecule in a box, at the same cutoff. The PAW datasets are VASP's F_GW_new, O_GW_new, S_h and Zr_sv_GW, whose projectors are applied in real space on slabs. Structures were converged on r²SCAN+rVV10's own forces, to 0.03 eV/Å unless a doubt says otherwise, by our optimiser, in which a learned potential only chooses the next point. Each energy is then a single point from a fresh start, with its total moment held at a whole number. Where a closed shell on a slab had orbitals that polarise easily, or a narrow gap, a start with opposed moments was tried too, and a triplet if that won, if the gap was narrow or, in r²SCAN+rVV10, if one atom had filled and empty levels close together. A molecule with a small gap was tried at other total moments. Other methods began from r²SCAN+rVV10's moments, and on a slab kept an open shell's total. The lowest state is given, and that search can miss a lower one. The values in HSE06-D3(BJ), rev-vdW-DF2 and RPBE are such single points on r²SCAN+rVV10's structures, and not those methods' own minima or saddles. RPBE has no dispersion term, so can put a state that dispersion binds, as it does a large adsorbed molecule, far too high. Short launches in RPBE start each run, seed its spins, and print the charges of r²SCAN+rVV10's orbitals, which they then hold still. Their energies and forces, of which VASP can warn, aren't used. HSE06's exact exchange is on VASP's coarser grid (PRECFOCK = Fast), which by an estimate puts about 1% of such cases off by 0.02 to 0.05 eV, or over 10% of a small value.", "search": "Paths were searched with the potential PET-MAD (PET-MAD-S 1.6, learned from r²SCAN without spin), with D3(BJ) added. From 16 choices of reacting atoms it relaxed 80 poses with the bonds half made, tried to climb from 16 of them to saddles, and drove the bonds from 10 other starts, and found 5 paths, repeats included. One of the lowest paths was then tried in DFT. A lower path, or another reaction altogether, may exist. Any barrier between the gas and the path's start wasn't searched for in DFT. Beside those counts, a second search from 40 new starts, with another learned potential, offered DFT two further paths. The lowest product was sought from poses of the whole gas, and then by 208 relaxations in another learned potential, with the fragments set down at random sites or as in like cases' products. DFT relaxed 4 of the forms that those searches gave. The times that are listed leave out those searches' runs on the potentials.", "zero_point_terms": "They are harmonic, from the vibrations of 14 atoms at and around the reacting bonds, with all the others held. DFT's are from central differences of 0.03 Å, which soften the turning of an X–H, so that a free H₂'s or HF's reads up to about 200i cm⁻¹. "}, "known_errors": ["This sort of step hasn't been checked against measurements. Where 17 saddles from the same search were set against experiments, mostly for small molecules on silicon and metals, r²SCAN+rVV10's energy from the gas was off by 0.38 eV on average (70% of their mean size), and too low in 16. These checks, and any counts of repeated searches, are from calculations in our DFT code, another code. The quickest 26 of 28 steps that were searched afresh in both codes had the same sort of outcome, though in one a search found only a part of the path. Their r²SCAN+rVV10 barriers and other energies differed by a mean 0.018 eV (under 2%), and by at most 0.05 eV but for two reaction energies (0.13 and 0.28 eV), whose searches probably found different products. The other 2 weren't compared.", "In a random 44 steps with a whole barrier, a harder search from another seed moved that by a mean 0.04 eV (3%), and lowered no highest saddle by over 0.05 eV, but in two it found only a barrier 0.3 or 0.5 eV (5 or 48%) higher. Of eight with a partial or stray path, it lowered one by 1.05 eV (75% of those barriers' mean). Of 11 with no barrier, it gave a saddle in one. ", "Energies are electronic ones, extrapolated to no smearing, with no zero-point, thermal or entropy terms and no spin–orbit coupling. They hold for this slab and coverage, and the slab's size wasn't varied for this case."], "reacting_bonds": {"mechanism_searched": "One S–F bond parts. The halves were drawn towards open atoms of the surface, but are free to end anywhere, or to part further.", "site_and_mechanism": "with F drawn to Zr and S to O", "bonds_to_break": ["F110–S109"], "pairs_that_the_search_drew_together": ["Zr88–F110", "O101–S109"]}, "outcome": "No barrier was found along this path. DFT followed it downhill to the reacted state. It starts 0.24 eV below the reactants apart, with the gas's nearest atom 3.4 Å from one of the surface's. The gas can also stay whole, as the adsorbed complex, and the barrier from that is unknown.", "values": [{"quantity": "barrier from the path's start to its end", "definition": "No saddle was found, in r²SCAN+rVV10. The other methods didn't test that.", "eV": {"r²SCAN+rVV10": 0.0}}, {"quantity": "adsorption energy", "definition": "The energy of the adsorbed complex less that of the reactants apart. It's negative where the gas binds, before it reacts. Only places near the reacting sites were searched.", "eV": {"r²SCAN+rVV10": -0.94, "HSE06-D3(BJ)": -0.78, "rev-vdW-DF2": -0.83, "RPBE": 0.12}, "agreement": "The slab's 3 methods with dispersion agree on the sign, and span 0.16 eV, or 17% of r²SCAN+rVV10's value. RPBE, without dispersion, has the opposite sign to r²SCAN+rVV10.", "zero_point_term_to_add_eV": {"r²SCAN+rVV10": 0.02}}, {"quantity": "reaction energy", "definition": "The energy of the path's end less that of the reactants apart. It's negative where the step releases energy. The product is the minimum in which this path ends, and may not be the lowest.", "eV": {"r²SCAN+rVV10": -3.06, "HSE06-D3(BJ)": -3.0, "rev-vdW-DF2": -2.71, "RPBE": -1.57}, "agreement": "The slab's 3 methods with dispersion agree on the sign, and span 0.35 eV, or 11% of r²SCAN+rVV10's value. RPBE, without dispersion, has the same sign as r²SCAN+rVV10.", "zero_point_term_to_add_eV": {"r²SCAN+rVV10": 0.03}}], "notes": ["A separate search over sites and conformers found no product of this equation alone that lies more than 0.05 eV below this path's."], "states": {"about": "All of these are r²SCAN+rVV10's, unless a key names another method. An atom's number is its place in the cell, and a bonded neighbour is any atom within about 1.3 times the sum of the covalent radii, which at a saddle can be a mere contact. Energies count from the surface before the step, with any arriving gas far away. A slab's gap and edges are those of the whole thin slab at its k-points, surface states and underside included, so they aren't the material's own. Where a molecule has no bound empty level, its LUMO is a state of its box. The dipole is the whole cell's, and is positive where its positive end is on top. Bader's charges are from VASP's smooth valence density, in basins that critic2 found, and in tests lay up to 0.23 e from those of our DFT code (about 6% of Si's, and 10% of H's). ", "in_order": [{"state": "the surface before the step", "is": "a minimum", "bonded_neighbours_Å": {"Zr88": "O96 2.06, O101 2.11, O77 2.12, O67 2.12, O79 2.13, O86 2.15", "O101": "Zr88 2.11, Zr91 2.24, Zr98 2.28"}, "bader_charges_e": {"Zr88": 2.64, "O101": -1.36}, "gap_eV": {"r²SCAN+rVV10": 4.16, "HSE06-D3(BJ)": 5.25}, "band_edges_from_the_vacuum_eV": {"r²SCAN+rVV10": {"highest_filled": -6.88, "lowest_empty": -2.72}, "HSE06-D3(BJ)": {"highest_filled": -7.57, "lowest_empty": -2.32}}, "dipole_e_Å": 0.0}, {"state": "the arriving gas", "is": "a molecule of SF₄", "lengths_Å": {"F110–S109": 1.56}, "bonded_neighbours_Å": {"S109": "F110 1.56, F111 1.56, F112 1.67, F113 1.67", "F110": "S109 1.56"}, "bader_charges_e": {"S109": 2.6, "F110": -0.65}, "homo_lumo_gap_eV": {"r²SCAN+rVV10": 5.7, "HSE06-D3(BJ)": 7.05}}, {"state": "the adsorbed complex", "is": "a minimum off the path, the lowest that was found with the gas whole, which may lie at another site", "energy_eV": -0.94, "lengths_Å": {"F110–S109": 1.59, "F112–Zr91": 2.2, "F110–Zr89": 2.86}, "bonded_neighbours_Å": {"Zr89": "O94 2.07, O102 2.10, O78 2.11, O80 2.12, O68 2.13, O87 2.17", "Zr91": "O103 2.06, O70 2.10, O94 2.15, O79 2.22, O87 2.24, O101 2.30, F112 2.20", "S109": "F111 1.58, F110 1.59, F113 1.61, F112 1.93", "F110": "S109 1.59", "F112": "S109 1.93, Zr91 2.20"}, "bader_charges_e": {"Zr89": 2.65, "Zr91": 2.69, "S109": 2.48, "F110": -0.66, "F112": -0.67, "sum over the atoms from the gas": -0.13}, "gap_eV": {"r²SCAN+rVV10": 3.63, "HSE06-D3(BJ)": 4.75}, "dipole_e_Å": 0.02, "other_bonds_since_the_reactants": "Zr91–F112 formed"}, {"state": "the path's start", "is": "no minimum, but the point from which DFT's free relaxation began, as the potential's search placed it", "energy_eV": -0.24, "lengths_Å": {"F110–S109": 1.57, "Zr88–F110": 3.61, "O101–S109": 3.38}}, {"state": "the path's end", "is": "a minimum", "energy_eV": -3.06, "lengths_Å": {"F110–S109": 3.15, "Zr88–F110": 1.93, "O101–S109": 1.52}, "bonded_neighbours_Å": {"Zr88": "F110 1.93, O96 2.00, O77 2.12, O86 2.13, O79 2.15, O67 2.28, O101 2.70", "O101": "S109 1.52, Zr91 2.32, Zr98 2.55, Zr88 2.70", "S109": "O101 1.52, F111 1.56, F112 1.81, F113 1.86, Zr98 3.08, Zr91 3.19", "F110": "Zr88 1.93"}, "bader_charges_e": {"Zr88": 2.69, "O101": -1.33, "S109": 2.45, "F110": -0.72, "sum over the atoms from the gas": -0.23}, "gap_eV": {"r²SCAN+rVV10": 4.14, "HSE06-D3(BJ)": 5.22}, "dipole_e_Å": -0.16, "other_bonds_since_the_reactants": "Zr91–S109, Zr91–F113, Zr98–S109 and Zr98–F112 formed, and Zr88–O101 parted"}]}, "structures": {"about": "Positions in Å of the reacting groups and the atoms that hold them, with the vacuum along +z. The minima and saddles are r²SCAN+rVV10's. The slab is periodic in its plane, so two bonded atoms may be printed a cell apart.", "the path's start": "O67 1.64 5.68 11.30; O77 3.24 7.34 12.67; O79 2.46 3.76 12.87; O86 0.88 7.57 13.68; Zr88 2.02 5.77 13.39; Zr91 4.50 3.29 13.67; O96 0.09 5.24 13.88; Zr98 5.12 7.26 13.93; O101 3.86 5.36 14.34; S109 2.94 5.27 17.58; F110 1.56 5.71 16.98; F111 2.59 5.27 19.10; F112 3.30 6.90 17.73; F113 2.39 3.70 17.51", "the path's end": "O67 1.65 5.67 11.28; O77 3.30 7.23 12.84; O79 2.60 3.86 13.01; O86 0.78 7.63 13.37; Zr88 1.88 5.82 13.55; Zr91 4.59 3.09 13.72; O96 -0.04 5.24 13.61; Zr98 5.21 7.45 13.94; O101 4.26 5.19 14.66; S109 4.85 5.24 16.06; F110 1.90 6.17 15.45; F111 3.62 5.02 17.00; F112 4.50 7.02 16.08; F113 4.99 3.39 15.96"}, "run_times": ["search for the step's paths with the learned potential PET-MAD and D3(BJ) (113 atoms): 1,497 s on 16 vCPUs (AMD EPYC).", "starts for a second search with the learned potential PET-MAD and D3(BJ) (113 atoms): 501 s on 8 vCPUs (AMD EPYC).", "searches for saddles and their ends with a learned potential, and not DFT (113 atoms): 76 s on one shared H100.", "single points on a second search's paths with the learned potential PET-MAD and D3(BJ) (113 atoms): 80 s on 4 vCPUs (Intel Xeon).", "r²SCAN+rVV10 relaxation in VASP, with the learned potential PET-MAD choosing the steps (108 atoms): 798 s on 16 vCPUs (AMD EPYC).", "r²SCAN+rVV10 single point in VASP, after a rough start in RPBE, 10 runs (108 to 113 atoms): 274 to 512 s each on 32 vCPUs (AMD EPYC, Intel Xeon).", "r²SCAN+rVV10 relaxation of a molecule in VASP, with the learned potential PET-MAD choosing the steps (5 atoms): 310 s on 8 vCPUs (AMD EPYC).", "r²SCAN+rVV10 single point of a molecule in VASP, after a rough start in RPBE (5 atoms): 101 s on 8 vCPUs (AMD EPYC).", "r²SCAN+rVV10 search for saddles and their ends in VASP, with the learned potential PET-MAD choosing the steps (113 atoms): 13,362 s on 32 vCPUs (AMD EPYC).", "r²SCAN+rVV10 relaxation in VASP, with the learned potential PET-MAD choosing the steps, 7 runs (113 atoms): 451 to 2,686 s each on 32 vCPUs (AMD EPYC, Intel Xeon).", "rev-vdW-DF2 single point of a molecule in VASP, after a rough start in RPBE (5 atoms): 42 s on 8 vCPUs (AMD EPYC).", "RPBE single point of a molecule in VASP, after a rough start in RPBE (5 atoms): 24 s on 8 vCPUs (AMD EPYC).", "HSE06-D3(BJ) single point of a molecule in VASP, after a rough start in RPBE (5 atoms): 31 s on 8 vCPUs (AMD EPYC).", "rev-vdW-DF2 single point in VASP, after a rough start in RPBE, 3 runs (108 to 113 atoms): 299 to 520 s each on 16 vCPUs (AMD EPYC).", "RPBE single point in VASP, after a rough start in RPBE, 3 runs (108 to 113 atoms): 346 to 452 s each on 16 vCPUs (AMD EPYC).", "HSE06-D3(BJ) single point in VASP, after a rough start in RPBE, 3 runs (108 to 113 atoms): 632 to 1,207 s each on 32 vCPUs (AMD EPYC).", "r²SCAN+rVV10 force constants by finite differences in VASP, 3 runs (108 to 113 atoms): 8,270 to 10,427 s each on 32 vCPUs (AMD EPYC, Intel Xeon).", "r²SCAN+rVV10 force constants by finite differences in VASP (5 atoms): 965 s on 8 vCPUs (Intel Xeon)."]}